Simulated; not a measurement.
{"formula": "Na2NpBr6", "space_group": "P4_2/mnm", "property": "Mössbauer parameters", "of": {"nucleus": "237Np"}, "method": {"name": "r²SCAN", "program": "dft", "known_error": "In our tests its isomer shifts missed 6 measured ones by 6 mm/s on average, of a range of 92."}, "notes": ["The parameters are for atoms at rest. They are calculated with harder PAW data than usual. Velocities are for the γ ray of 59.54 keV. They are calculated without the U, on the structure and in the magnetic order that r²SCAN+U gave. The coupling is eQVzz, for the ground level's tabulated quadrupole moment Q of +3886 mb (Stone, IAEA, INDC(NDS)-0833, 2021).", "The isomer shift is against NpAl₂, from the density at the nucleus by a straight line that is fitted to the measured shifts of 6 sites. So few sites, of which only one is in a metal, make the known error itself unsure. The one of Np(VI) was missed by 16 mm/s when it was left out of the fit. We haven't compared this nucleus's calculated couplings with measured ones.", "Spin–orbit coupling is left out, which can move the gradients at and beside Np. In our tests it moved some heavy elements' by next to nothing, and Bi's in Bi₂Se₃ by over half.", "The gradients are those of the magnetic state, whose order, uneven filling of the orbitals or slight distortion can give a site a gradient or an asymmetry that the structure's symmetry forbids.", "The remaining notes are on the crystal's structure and ground state.", "The ground state's moments on neptunium are the spins alone, without the orbital moments that spin–orbit coupling brings. The real moments on neptunium, and their order, may be quite different, or they may vanish.", "r²SCAN+U can choose the wrong magnetic order, or give one to a crystal that really has none."], "caution": "The crystal's structure or ground state is in some doubt; see the notes after the results.", "values": {"sites": {"Np": {"isomer_shift_mm_per_s": -2, "quadrupole_coupling_mm_per_s": null}}}, "structure": {"cell": {"a": 6.86, "c": 12.879}, "sites": [["Na", "4e", 0, 0, 0.3341], ["Np", "2a", 0, 0, 0], ["Br", "4f", 0.2866, 0.2866, 0], ["Br", "8j", 0.3047, 0.3047, 0.3425]], "relaxed_in": "r²SCAN+U (U = 1 eV on Np)", "starting_structure": "a calculated one from the Open Quantum Materials Database"}, "ground_state": {"method": "r²SCAN+U", "program": "dft", "energy_above_hull_meV_per_atom": 0, "magnetic_order": "antiferromagnetic", "kind_of_order_is_decided_in_this_method": false}, "notes_on_the_results": {"notes": ["At Np the calculation gives a quadrupole coupling eQVzz of −9.69 mm/s, from Vzz = −4.95 along c and η = 0.72, with Vzz in 10²¹ V/m².", "No quadrupole coupling is given as a value, since the f shell may be partly filled, and this calculation can't be relied on for which of its orbitals are filled.", "No hyperfine field is given, since at Np it usually comes mostly from the 5f electrons' orbital moment, which needs spin–orbit coupling.", "The remaining notes are on the crystal's structure and ground state.", "The magnetic order is undecided, since the lowest states are too close to rank with confidence.", "The electrons with a U may settle in several states, and this is the lowest that a search found in this cell."]}, "run_times": {"this_property": ["r²SCAN single point (18 atoms, 16 k-points, spin-polarised): 75 s on 4 vCPUs (Intel Xeon).", "r²SCAN single point (18 atoms, 64 k-points, spin-polarised): 19 s on 16 vCPUs (AMD EPYC).", "r²SCAN single point with electric field gradients (18 atoms, 64 k-points, spin-polarised, 800 eV cutoff): 2.4 min on 16 vCPUs (Intel Xeon).", "Together these used 48 vCPU-minutes."]}}